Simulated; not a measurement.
{"title": "Selective deposition: Hf(NEtMe)₄ [tetrakis(ethylmethylamido)hafnium] on a layer of the inhibitor hexyne [3-hexyne] on bare Ru(0001)", "layer": {"each_molecule_binds_by": "hexyne → C₆H₉* + ½ H₂", "molecules_in_the_full_cell": 5, "molecules_per_nm2": 3.2, "note": "The layer is taken as given here, whether or not it would form and last at a process's temperature."}, "notation": "A star marks what is bound to the surface, and an inhibitor's group is written as its formula in square brackets.", "series": [{"series": "Selective deposition: Hf(NEtMe)₄ [tetrakis(ethylmethylamido)hafnium] on a layer of hexyne [3-hexyne] on each surface", "what_changes": "the surface"}, {"series": "Selective deposition: each precursor on a layer of hexyne [3-hexyne] on bare Ru(0001)", "what_changes": "the precursor"}, {"series": "Selective deposition: Hf(NEtMe)₄ [tetrakis(ethylmethylamido)hafnium] on a layer of each inhibitor on bare Ru(0001)", "what_changes": "the inhibitor"}], "method": {"slab": "The slab was cut from the bulk crystal, with 4 atomic layers. The lowest 2 are held at the bulk's places. Its pattern was then repeated in a wider cell. Learned potentials proposed the layer's packing. For this record DFT relaxed all but the 50 held atoms of the slab's 175 (Ru₁₀₀C₃₀H₄₅), in a periodic cell of 13.49 by 13.49 Å at 120° (1.57 nm²) that is 30 Å high. Those atoms and that height are the full layer's.", "dft": "Plane-wave PAW DFT, with a cutoff of 510 eV (around which the plane waves fade out), a 2×2 mesh of k-points shifted from Γ by 0.5 and 0.5 of a step, Gaussian smearing of 0.2 eV and a dipole correction. Each gas is one molecule in a box, at the same cutoff. Structures were converged on r²SCAN+rVV10's own forces, to 0.05 eV/Å, or at worst 0.1, unless a doubt says otherwise, by our optimiser, in which a learned potential only chooses the next point. Each energy is then a single point with a search for lower electronic states, magnetic ones included. The values in optB88-vdW and rev-vdW-DF2 are such single points on r²SCAN+rVV10's structures, and not those methods' own minima or saddles.", "search": "The structures were proposed by the potential PET-MAD (PET-MAD-S 1.6, learned from r²SCAN without spin), with D3(BJ) added. For binding, the whole precursor was dropped on the layer from up to 26 starts, and the lowest were briefly annealed with the layer. A reaction's own start counts as bound too, unless the potential's way in to it has a hump that would hinder it. A lower start behind such a hump is noted, or listed as a reaction if it binds by over 1.8 eV. Each search's energies count from the lowest, in DFT, of a few forms of the layer alone, among them any lower one that it had itself made. These reactions were searched, unless a note says otherwise: the sort that is fastest on the clean face and up to two others, at the roomiest places that the layer leaves, and the likeliest of a few sorts of attack on the inhibitor. For each, the precursor was lowered into the layer from up to 26 starts, held with its bonds half made, and annealed. The lowest structures were climbed to saddles, or scanned along those bonds. Where the top was low, the precursor was also drawn back out by stages, to look for a higher point on its way in. DFT then converged the best path's top and its products, but didn't follow the path between them. A saddle has a negative curvature in DFT along the reacting bonds, and may have soft unstable motions besides. Where none was reached, the top is a structure that springs held, without the springs' energy, which can lie above or below the true saddle. Where the way in has a top too, the values are for the one whose free energy at 500 K is estimated to be higher, and each rate takes whichever is higher by its own method and temperature. A second learned potential also annealed some of the best structures, and its structure is used where DFT found that clearly lower. A lower pose or path, or another reaction altogether, may exist.", "states": "All of these are r²SCAN+rVV10's, unless a key names another method. An atom's number is its place in the cell, and a bonded neighbour is any atom within about 1.3 times the sum of the covalent radii, which at a saddle can be a mere contact. Energies count from the surface before the step, with any arriving gas far away. The dipole is the whole cell's, and is positive where its positive end is on top. The room above a site is the mean distance to the inhibitors' nearest heavy atom from points 1.5, 3 and 4.5 Å above it, each counted up to 6 Å. Positions are those of the precursor and the atoms that hold it, with the vacuum along +z.", "rates": "Rates are by transition-state theory, from each named method's energies on r²SCAN+rVV10's structures, with a value for each temperature. The spread is the range of the methods' logarithms. rev-vdW-DF2 and optB88-vdW are close kin, so their agreement shows little. Gases are ideal, with their translation, rigid rotation, symmetry number and spin. Estimated vibrations come from a rule of ours, which turns a gas's rigid motions into soft vibrations and is fitted to calculated ones, so their prefactors are only typical ones. On 919 calculated states, most of them outside that fit, it misses the free energy's thermal part by 12% on average (about 13-fold in a rate at 280 °C), and by far more with bulky ligands, so it's shifted to match a like calculated state where there is one. For a bulky precursor that is bonded or reacting on an insulator's layer, that shift instead comes from fits of ours to how tightly its structure is held, made on about 4,000 calculated states. With each face left out in turn, they miss those states' thermal part by 5% on average (about threefold in a rate at 250 °C). They're less sure in the most crowded states, and at a top that is no saddle. On a conductor's layer the same fits are used, and are less sure, since they were made on insulators. They're corrected there by half of their mean miss on the clean face, for that precursor or else for others. Every site is taken to cover 0.2 nm², to match the calculated one, to ignore its neighbours and to trap each molecule that strikes it while it's empty. Desorption follows from that by detailed balance. “At once” marks a constant over kT/h, about 10¹³ s⁻¹, where this theory fails and no spread is given. A reaction's rate is how fast an unreacted site is converted for good, if that were its only reaction. A product can fall back until its by-product leaves, or until a further step uses it up, which is assumed to take a second. Only the time that a site spends unreacted is counted, so a rate can exceed that step's. An H atom that splits off an arriving molecule on a metal is assumed not to return. The rate includes the wait for a molecule, so it can't exceed the collisions, and methods that all reach that limit may still differ on the barrier. Tunnelling, other conformers and a weakly bound molecule's free gliding are left out, so the spread isn't the whole error. These are single steps on an ideal face, and not rates of growth."}, "known_errors": ["This method's transition states missed our check against measurements: r²SCAN+rVV10 put 18 of 19, mostly of small molecules on silicon and metals, lower against the gas than experiments do, and was off by 0.38 eV on average (76% of their mean size, or 3.7 decades in a rate at 250 °C), and rev-vdW-DF2 by 0.30 eV (59%). A second check judged r²SCAN+rVV10's mean errors by pass marks that we fixed beforehand. Its measurements are mostly of small molecules, and its desorptions mostly of weakly bound ones, near 200 K. The 55 free-energy barriers to desorption from metals were 22% off, mostly too high, which passes, but is no better than guessing one value for all (rev-vdW-DF2 was 30% off, mostly too low, and misses). Without Au and Ag r²SCAN+rVV10's error is 32%, which would miss. The 31 on bare oxides and graphite were 18% off, which passes (rev-vdW-DF2 was 29% off, and misses). The 20 prefactors of desorption were 1.5 decades off, mostly too high, which only just passes, but is no better than guessing one value for all. The 16 free-energy barriers to a first reaction on metals were 26% off, mostly too low, which misses (rev-vdW-DF2 was 26% off, mostly too low, and misses). The 14 free-energy barriers to a layer's decomposition on metals were 51% off, mostly too high, which misses, and is no better than guessing one value for all (rev-vdW-DF2 was 50% off, and misses). The worst was four times too high, in a perfect layer that left its fragments no free site, and 3 more layers gave no value. The 10 chances that a precursor reacts at a collision were 4.2 decades off, too high in 8, which misses, and is no better than guessing one value for all (rev-vdW-DF2 was 4.0 decades off, too high in 8, and misses). About half of those references are our estimates from the dose that saturates a face, whereas the calculation is for its best site. The 12 chances that H₂ or CH₄ reacts at a collision with a metal were 1.6 decades off, too high in 12, which passes (rev-vdW-DF2 was 1.0 decades off, too high in 10, and passes). The 43 full layers' densities were 27% off, which misses. On metals the outcome was right for 42 of 43 molecules that react on heating, and 18 of 27 that leave whole, which misses. Another 5 of its slowest cases hadn't ended. No rate was checked for a precursor of Mo, Ru or Hf, on a native oxide, or for any precursor on a layer.", "The layer is one packing in a small periodic cell, on an ideal slab, and a missing molecule repeats in every cell. A real layer has a range of gaps, and boundaries and dirt, and can spread aside to make room. A co-reactant can also change it, as by hydrolysing a silane's remaining ligands. So these numbers don't say whether a real film grows. No barrier in a layer has been checked against a measurement.", "Forty cases on layers were searched again, from another seed and with twice the effort. In r²SCAN+rVV10, 76 bound states moved by 0.06 eV on average (5% of the binding), and three were lower by 0.2 to 0.9 eV. 126 reactions' tops moved by 0.15 eV (13% of their mean distance from the gas's level): 12 were lower by 0.2 to 1.3 eV, and 14 higher by 0.2 to 1.0. So the fastest rate at 250 °C moved over a hundredfold on 17 of 75 faces. Both searches share their potentials and their rules for sites, and can miss the same path.", "Outside the rates, energies are electronic ones, extrapolated to no smearing, with no zero-point, thermal or entropy terms and no spin–orbit coupling. They hold for this slab and coverage, and the slab's size wasn't varied for this case.", "These are calculated steps on ideal slabs, and no forecast of whether or where a film grows, even where the methods agree. A rule that we built on such steps called 22 of 50 published cases of selective deposition rightly (44%), where always saying “no selectivity” gets 25."], "on_the_full_layer": {"the_layer_alone": {"room_above_the_roomiest_site_Å": 2.4, "work_function_eV": 3.4, "dipole_e_Å": 1.52}, "binding": {"value": {"quantity": "adsorption energy of the whole precursor, which is negative where it binds", "eV": {"r²SCAN+rVV10": -0.85, "optB88-vdW": -1.06, "rev-vdW-DF2": -0.7}, "agreement": "The slab's 3 methods with dispersion agree on the sign, and span 0.36 eV, or 42% of r²SCAN+rVV10's value."}, "held_by": "no bond or hydrogen bond, going by distances", "shortest_distances_Å": {"its H to an inhibitor's H": 2.05}, "height_of_its_Hf_above_the_undisturbed_layer's_highest_heavy_atom_Å": 3.3, "bader_charge_of_the_bound_molecule_e": 0.01}, "reactions": [{"sort": "scission of one of its C–H bonds", "equation": "Hf(NEtMe)₄ → C₁₂H₃₁HfN₄* + H*, by C–H scission", "outcome": "DFT converged a saddle, which in the learned potential leads from the whole precursor to the products. On the way in between the inhibitors, the potential found no hump that lay above both its own top of the reaction and a level 1.1 eV under the gas.", "values": [{"quantity": "energy of the saddle, from the layer and the gas apart", "eV": {"r²SCAN+rVV10": 1.15, "optB88-vdW": 1.14, "rev-vdW-DF2": 1.48}, "agreement": "The slab's 3 methods with dispersion agree on the sign, and span 0.34 eV, or 30% of r²SCAN+rVV10's value."}, {"quantity": "barrier, from the bound precursor to the saddle", "eV": {"r²SCAN+rVV10": 2.0, "optB88-vdW": 2.2, "rev-vdW-DF2": 2.18}, "agreement": "The slab's 3 methods with dispersion span 0.20 eV, or 10% of r²SCAN+rVV10's value."}, {"quantity": "that top less the same reaction's on the clean face, each from its own reactants apart, in its own cell and at its own best site, which needn't be the same one", "eV": {"r²SCAN+rVV10": 4.6, "optB88-vdW": 3.77, "rev-vdW-DF2": 4.18}, "agreement": "The slab's 3 methods with dispersion agree on the sign, and span 0.83 eV, or 18% of r²SCAN+rVV10's value."}, {"quantity": "reaction energy with all the products on the surface, from the layer and the gas apart", "eV": {"r²SCAN+rVV10": 0.45, "optB88-vdW": 0.58, "rev-vdW-DF2": 0.85}, "agreement": "The slab's 3 methods with dispersion agree on the sign, and span 0.40 eV, or 89% of r²SCAN+rVV10's value."}], "states": [{"state": "the reaction's top", "energy_eV": 1.15, "lengths_Å": {"C177–H181": 1.54, "H181–Ru94": 2.48, "C177–Ru90": 2.31}, "height_of_its_Hf_above_the_undisturbed_layer's_highest_heavy_atom_Å": 2.2, "bonded_neighbours_Å": {"Ru90": "H181 1.72, C177 2.31, 9 Ru at 2.62 to 2.75", "Ru94": "C104 2.28, 9 Ru at 2.58 to 2.74", "C177": "H182 1.08, H183 1.09, C178 1.53, Ru90 2.31", "H181": "Ru90 1.72"}, "bader_charges_e": {"Ru90": 0.09, "Ru94": 0.15, "C177": -0.21, "H181": -0.04}, "work_function_eV": 3.27, "dipole_e_Å": 1.62}, {"state": "the products on the surface", "energy_eV": 0.45, "lengths_Å": {"C177–H181": 4.13, "H181–Ru94": 5.64, "C177–Ru90": 2.16}, "height_of_its_Hf_above_the_undisturbed_layer's_highest_heavy_atom_Å": 1.9, "bonded_neighbours_Å": {"Ru90": "C177 2.16, 9 Ru at 2.59 to 2.76", "Ru94": "C104 2.33, 9 Ru at 2.60 to 2.72", "C177": "H182 1.09, H183 1.11, C178 1.54, Ru90 2.16", "H181": "Ru81 1.84, Ru86 1.87, Ru82 1.88"}, "bader_charges_e": {"Ru90": 0.13, "Ru94": 0.15, "C177": -0.24, "H181": -0.24}, "work_function_eV": 3.32, "dipole_e_Å": 1.58}], "positions_Å": {"the reaction's top": "Ru90 -1.31 5.46 12.39; Ru94 0.04 7.80 12.34; Hf176 -1.46 7.39 18.70; C177 -0.75 5.73 14.62; C178 -1.69 5.77 15.83; N179 -1.09 6.22 17.08; C180 -0.07 5.35 17.64; H181 -1.64 6.55 13.67; H182 0.01 6.50 14.72; H183 -0.23 4.77 14.53; H184 -2.16 4.78 15.95; H185 -2.49 6.47 15.61; H186 0.28 5.74 18.61; H187 -0.43 4.33 17.84; H188 0.83 5.28 17.01; C189 -4.62 8.79 20.37; C190 -4.29 8.60 18.89; N191 -2.89 8.86 18.56; C192 -2.58 10.28 18.49; H193 -4.40 9.81 20.70; H194 -4.03 8.10 20.97; H195 -5.68 8.61 20.56; H196 -4.53 7.58 18.60; H197 -4.94 9.25 18.29; H198 -3.04 10.76 17.62; H199 -1.50 10.42 18.41; H200 -2.91 10.83 19.38; C201 -4.37 4.81 20.16; C202 -2.94 4.90 19.63; N203 -2.20 6.07 20.08; C204 -1.93 6.06 21.50; H205 -4.94 5.70 19.87; H206 -4.40 4.74 21.24; H207 -4.87 3.93 19.75; H208 -2.40 3.98 19.93; H209 -2.97 4.90 18.53; H210 -1.26 6.88 21.77; H211 -1.45 5.12 21.81; H212 -2.84 6.17 22.11; C213 2.17 9.69 18.66; C214 1.59 8.31 18.98; N215 0.20 8.34 19.40; C216 -0.03 9.13 20.59; H217 3.16 9.59 18.20; H218 2.29 10.30 19.56; H219 1.52 10.23 17.97; H220 2.21 7.84 19.76; H221 1.67 7.68 18.09; H222 0.19 10.19 20.45; H223 0.56 8.77 21.45; H224 -1.09 9.08 20.88"}}, {"sort": "scission of its Hf–NEtMe bond", "equation": "Hf(NEtMe)₄ → Hf(NEtMe)₃* + NEtMe*"}], "not_searched": ["No attack on the inhibitor was searched, since none of the usual sorts suits it and this precursor."], "rates": {"celsius": [150, 250, 350], "gas_pressure_Pa": 10, "log10_collisions_with_a_site_per_second": [4.1, 4.1, 4.0], "the_whole_molecule": {"vibrations": "estimated", "entropy_of_adsorption_J_per_mol_K_at_250_C_and_1_bar": -241, "desorption": {"log10_rate_constant_per_second": {"r²SCAN+rVV10": [11.7, "at once", "at once"], "rev-vdW-DF2": ["at once", "at once", "at once"], "optB88-vdW": [9.1, 11.3, 12.8]}}, "log10_share_of_sites_taken_if_it_did_not_react": {"r²SCAN+rVV10": [-7.6, -9.3, -10.5], "rev-vdW-DF2": [-9.3, -10.7, -11.7], "optB88-vdW": [-5.0, -7.2, -8.7], "spread": [4.3, 3.5, 3.0]}}, "reactions": [{"equation": "Hf(NEtMe)₄ → C₁₂H₃₁HfN₄* + H*, by C–H scission", "note": "By r²SCAN+rVV10 at 150 °C its H could return within a second, so its rate holds only if that H is carried off.", "vibrations": "estimated", "over_its_transition_state_from_the_bound_molecule": {"log10_prefactor_per_second_at_250_C": 12.6, "arrhenius_activation_energy_eV_at_250_C": {"r²SCAN+rVV10": 1.79, "rev-vdW-DF2": 1.98, "optB88-vdW": 2.0}, "log10_rate_constant_per_second": {"r²SCAN+rVV10": [-8.8, -4.7, -1.9], "rev-vdW-DF2": [-11.0, -6.5, -3.4], "optB88-vdW": [-11.3, -6.7, -3.6], "spread": [2.5, 2.0, 1.7]}}, "log10_reverse_rate_constant_per_second": {"r²SCAN+rVV10": [4.7, 6.4, 7.5], "rev-vdW-DF2": [5.5, 7.0, 8.1], "optB88-vdW": [6.4, 7.7, 8.6], "spread": [1.7, 1.3, 1.1]}, "log10_chance_that_a_colliding_molecule_reacts_before_it_leaves": {"r²SCAN+rVV10": [-20.5, -18.1, -16.4], "rev-vdW-DF2": [-24.4, -21.3, -19.1], "optB88-vdW": [-20.4, -18.0, -16.4], "spread": [4.0, 3.3, 2.7]}, "log10_rate_per_site_per_second_if_it_were_the_only_reaction": {"r²SCAN+rVV10": [-16.3, -14.0, -12.4], "rev-vdW-DF2": [-20.3, -17.2, -15.1], "optB88-vdW": [-16.3, -14.0, -12.4], "spread": [4.0, 3.2, 2.7]}}, {"equation": "Hf(NEtMe)₄ → Hf(NEtMe)₃* + NEtMe*"}]}}, "on_the_layer_with_one_molecule_missing": {"the_layer_alone": {"room_above_the_roomiest_site_Å": 2.9, "work_function_eV": 3.57, "dipole_e_Å": 1.39}, "binding": {"value": {"quantity": "adsorption energy of the whole precursor, which is negative where it binds", "eV": {"r²SCAN+rVV10": -0.76, "optB88-vdW": -0.93, "rev-vdW-DF2": -0.62}, "agreement": "The slab's 3 methods with dispersion agree on the sign, and span 0.31 eV, or 41% of r²SCAN+rVV10's value."}, "held_by": "no bond or hydrogen bond, going by distances", "shortest_distances_Å": {"its H to an inhibitor's H": 2.23}, "height_of_its_Hf_above_the_undisturbed_layer's_highest_heavy_atom_Å": 3.7, "bader_charge_of_the_bound_molecule_e": 0.0}, "reactions": [{"sort": "scission of one of its C–H bonds", "equation": "Hf(NEtMe)₄ → C₁₂H₃₁HfN₄* + H*, by C–H scission", "outcome": "DFT converged a saddle. On the way in between the inhibitors, the potential found no hump that lay above both its own top of the reaction and a level 1.1 eV under the gas.", "doubts": ["Some of these results are doubtful; see the notes after them."], "values": [{"quantity": "energy of the saddle, from the layer and the gas apart", "eV": {"r²SCAN+rVV10": 0.23, "optB88-vdW": 0.1, "rev-vdW-DF2": 0.41}, "agreement": "The slab's 3 methods with dispersion agree on the sign, and span 0.31 eV, or 135% of r²SCAN+rVV10's value."}, {"quantity": "barrier, from the bound precursor to the saddle", "eV": {"r²SCAN+rVV10": 0.99, "optB88-vdW": 1.03, "rev-vdW-DF2": 1.04}, "agreement": "The slab's 3 methods with dispersion span 0.05 eV, or 5% of r²SCAN+rVV10's value."}, {"quantity": "that top less the same reaction's on the clean face, each from its own reactants apart, in its own cell and at its own best site, which needn't be the same one", "eV": {"r²SCAN+rVV10": 3.69, "optB88-vdW": 2.73, "rev-vdW-DF2": 3.12}, "agreement": "The slab's 3 methods with dispersion agree on the sign, and span 0.96 eV, or 26% of r²SCAN+rVV10's value."}, {"quantity": "reaction energy with all the products on the surface, from the layer and the gas apart", "eV": {"r²SCAN+rVV10": -0.25, "optB88-vdW": -0.3, "rev-vdW-DF2": -0.03}, "agreement": "The slab's 3 methods with dispersion agree on the sign, and span 0.27 eV, or 108% of r²SCAN+rVV10's value."}], "states": [{"state": "the reaction's top", "energy_eV": 0.23, "lengths_Å": {"C163–H169": 1.91, "H169–Ru82": 1.7, "C163–Ru82": 3.35}, "height_of_its_Hf_above_the_undisturbed_layer's_highest_heavy_atom_Å": 2.1, "bonded_neighbours_Å": {"Ru82": "H169 1.70, 9 Ru at 2.61 to 2.76", "C163": "H170 1.09, N164 1.32, C162 1.48", "H169": "Ru82 1.70"}, "bader_charges_e": {"Ru82": 0.03, "C163": 0.62, "H169": -0.21}, "work_function_eV": 2.42, "dipole_e_Å": 2.38}, {"state": "the products on the surface", "energy_eV": -0.25, "lengths_Å": {"C163–H169": 3.71, "H169–Ru82": 1.87, "C163–Ru82": 3.84}, "height_of_its_Hf_above_the_undisturbed_layer's_highest_heavy_atom_Å": 2.4, "bonded_neighbours_Å": {"Ru82": "H169 1.87, 9 Ru at 2.57 to 2.78", "C163": "H170 1.10, N164 1.29, C162 1.47", "H169": "Ru82 1.87, Ru86 1.88, Ru87 1.91"}, "bader_charges_e": {"Ru82": 0.02, "C163": 0.67, "H169": -0.3}, "work_function_eV": 2.06, "dipole_e_Å": 2.7}], "positions_Å": {"the reaction's top": "Ru82 8.08 3.13 12.34; Hf161 7.86 2.00 18.42; C162 7.28 4.19 15.98; C163 7.09 2.80 15.51; N164 7.38 1.79 16.31; C165 6.98 0.46 15.85; H166 8.23 4.31 16.50; H167 7.27 4.88 15.13; H168 6.47 4.47 16.67; H169 8.25 3.04 14.02; H170 6.43 2.63 14.67; H171 7.85 -0.20 15.76; H172 6.28 0.00 16.55; H173 6.51 0.51 14.86; C174 11.08 2.31 20.89; C175 10.87 2.14 19.39; N176 9.66 2.78 18.89; C177 9.78 4.22 18.80; H178 10.24 1.87 21.44; H179 11.16 3.36 21.18; H180 12.00 1.81 21.21; H181 11.74 2.53 18.85; H182 10.83 1.07 19.16; H183 10.07 4.68 19.75; H184 8.83 4.67 18.52; H185 10.52 4.52 18.04; C186 5.90 5.57 19.40; C187 6.36 4.28 20.08; N188 6.39 3.11 19.22; C189 5.07 2.65 18.82; H190 4.90 5.47 18.98; H191 6.58 5.84 18.58; H192 5.88 6.39 20.11; H193 7.37 4.43 20.49; H194 5.71 4.08 20.95; H195 4.43 2.46 19.69; H196 5.14 1.71 18.26; H197 4.54 3.36 18.16; C198 9.55 -1.50 19.49; C199 8.65 -0.77 18.50; N200 7.67 0.13 19.10; C201 6.67 -0.54 19.90; H202 8.99 -2.21 20.09; H203 10.04 -0.79 20.16; H204 10.32 -2.06 18.95; H205 8.13 -1.51 17.87; H206 9.27 -0.19 17.80; H207 7.09 -1.01 20.79; H208 6.15 -1.32 19.32; H209 5.92 0.18 20.23"}, "notes_on_the_results": {"doubts": ["Its saddle wasn't followed down to the reactants and the products.", "Its product has a HfC₁₂H₃₁N₄ with no bond to the face or the layer. Whether that would stay wasn't calculated."]}}, {"sort": "scission of its Hf–NEtMe bond", "equation": "Hf(NEtMe)₄ → Hf(NEtMe)₃* + NEtMe*"}], "not_searched": ["No attack on the inhibitor was searched, since none of the usual sorts suits it and this precursor."], "rates": {"celsius": [150, 250, 350], "gas_pressure_Pa": 10, "log10_collisions_with_a_site_per_second": [4.1, 4.1, 4.0], "the_whole_molecule": {"vibrations": "estimated", "entropy_of_adsorption_J_per_mol_K_at_250_C_and_1_bar": -241, "desorption": {"log10_rate_constant_per_second": {"r²SCAN+rVV10": [12.7, "at once", "at once"], "rev-vdW-DF2": ["at once", "at once", "at once"], "optB88-vdW": [10.7, 12.6, "at once"]}}, "log10_share_of_sites_taken_if_it_did_not_react": {"r²SCAN+rVV10": [-8.6, -10.1, -11.1], "rev-vdW-DF2": [-10.2, -11.5, -12.3], "optB88-vdW": [-6.6, -8.5, -9.8], "spread": [3.6, 3.0, 2.5]}}, "reactions": [{"equation": "Hf(NEtMe)₄ → C₁₂H₃₁HfN₄* + H*, by C–H scission", "note": "By r²SCAN+rVV10 at 150 °C its H could return within a second, so its rate holds only if that H is carried off.", "vibrations": "estimated", "over_its_transition_state_from_the_bound_molecule": {"log10_prefactor_per_second_at_250_C": 13.5, "arrhenius_activation_energy_eV_at_250_C": {"r²SCAN+rVV10": 0.8, "rev-vdW-DF2": 0.84, "optB88-vdW": 0.84}, "log10_rate_constant_per_second": {"r²SCAN+rVV10": [4.0, 5.8, 7.1], "rev-vdW-DF2": [3.5, 5.4, 6.7], "optB88-vdW": [3.5, 5.4, 6.7], "spread": [0.5, 0.4, 0.4]}}, "log10_reverse_rate_constant_per_second": {"r²SCAN+rVV10": [7.0, 8.1, 8.9], "rev-vdW-DF2": [7.5, 8.5, 9.3], "optB88-vdW": [7.9, 8.9, 9.6], "spread": [0.9, 0.8, 0.7]}, "log10_chance_that_a_colliding_molecule_reacts_before_it_leaves": {"r²SCAN+rVV10": [-8.6, -8.3, -8.1], "rev-vdW-DF2": [-10.8, -10.1, -9.6], "optB88-vdW": [-7.2, -7.1, -7.1], "spread": [3.6, 3.0, 2.5]}, "log10_rate_per_site_per_second_if_it_were_the_only_reaction": {"r²SCAN+rVV10": [-4.5, -4.3, -4.1], "rev-vdW-DF2": [-6.7, -6.1, -5.6], "optB88-vdW": [-3.0, -3.1, -3.1], "spread": [3.7, 3.0, 2.5]}}, {"equation": "Hf(NEtMe)₄ → Hf(NEtMe)₃* + NEtMe*"}]}}, "run_times": ["annealing of the layer with the learned potential PET-MAD and D3(BJ), 2 runs (160 to 175 atoms): 296 to 1,172 s each on 16 vCPUs (AMD EPYC, Intel Xeon).", "search for the precursor's poses on the layer with the learned potential PET-MAD and D3(BJ), 2 runs (209 to 224 atoms): 1,286 to 1,460 s each on 16 vCPUs (AMD EPYC).", "search for the precursor's reaction in the layer with the learned potential PET-MAD and D3(BJ), 4 runs (209 to 224 atoms): 3,160 to 5,322 s each on 16 vCPUs (AMD EPYC).", "r²SCAN+rVV10 relaxation of a molecule in the DFT code, with the learned potential PET-MAD choosing the steps (49 atoms): 45 s on 16 vCPUs (AMD EPYC).", "r²SCAN+rVV10 single point of a molecule in the DFT code, with a search for lower electronic states (49 atoms): 56 s on 16 vCPUs (AMD EPYC).", "r²SCAN+rVV10 relaxation, with the learned potential PET-MAD choosing the steps, 14 runs (160 to 224 atoms): 67 to 1,541 s each on 16 vCPUs (AMD EPYC, Intel Xeon).", "anneals by molecular dynamics, and relaxations with a learned potential, and not DFT, 6 runs (209 to 224 atoms): 149 to 266 s each on one shared H100.", "r²SCAN+rVV10 single point, with a search for lower electronic states, 10 runs (160 to 224 atoms): 1,889 to 5,053 s each on 16 vCPUs (AMD EPYC, Intel Xeon).", "r²SCAN+rVV10 search for a saddle in the DFT code, with the learned potential PET-MAD choosing the steps, 4 runs (209 to 224 atoms): 553 to 1,104 s each on 16 vCPUs (AMD EPYC, Intel Xeon).", "r²SCAN+rVV10 held relaxation, with the learned potential PET-MAD choosing the steps, 2 runs (209 to 224 atoms): 839 to 2,731 s each on 16 vCPUs (Intel Xeon).", "rev-vdW-DF2 single point, with a search for lower electronic states, 10 runs (160 to 224 atoms): 833 to 3,318 s each on 16 vCPUs (AMD EPYC, Intel Xeon).", "optB88-vdW single point, with a search for lower electronic states, 10 runs (160 to 224 atoms): 956 to 3,168 s each on 16 vCPUs (AMD EPYC, Intel Xeon).", "rev-vdW-DF2 single point of a molecule in the DFT code, with a search for lower electronic states (49 atoms): 45 s on 16 vCPUs (AMD EPYC).", "optB88-vdW single point of a molecule in the DFT code, with a search for lower electronic states (49 atoms): 45 s on 16 vCPUs (AMD EPYC)."]}